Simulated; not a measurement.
{"formula": "RbAuI3", "space_group": "C2/m", "property": "the band gap in LAK, TASK, mTASK or HLE17, semilocal stand-ins for a hybrid", "method": {"name": "a meta-GGA made for gaps, starting from the crystal as relaxed in r²SCAN+rVV10", "program": "VASP 6.6.1", "settings": {"functional": "HLE17"}, "run_in": "HLE17", "in_general": "Each meta-GGA is self-consistent on the ground state's structure and magnetic order, without spin–orbit coupling. Against measured gaps, our mean signed errors for s–p semiconductors and for insulators over 4.5 eV were: TASK +0.1 and −0.5 eV, mTASK +0.4 and +0.5, LAK −0.2 and −2.4, HLE17 −0.3 and −1.7, and r²SCAN −0.6 and −2.5. All were low for oxides with empty d shells, and TASK averaged −0.7 in oxides and fluorides. VASP gives the levels, and our own scripts find the band edges. Any check in GPAW calls Libxc through a wrapper of our own for LAK and HLE17, and makes some of its PAW files afresh.", "caveats": ["HLE17's authors scaled its exchange and correlation empirically, partly to match semiconductors' measured band gaps, and this crystal may have been among those used."]}, "values": {"band_gap_in_HLE17_in_eV": 0.45, "excess_of_the_least_direct_gap_over_the_band_gap_in_HLE17_in_eV": 0.07}, "structure": {"cell": {"a": 13.411, "b": 7.923, "c": 8.559, "beta": 119.11}, "sites": [["Rb", "4i", 0.2265, 0, 0.7223], ["Au", "2a", 0, 0, 0], ["Au", "2d", 0, 0.5, 0.5], ["I", "4i", 0.2221, 0, 0.1485], ["I", "8j", 0.0355, 0.2625, 0.3094]], "relaxed_in": "r²SCAN+rVV10", "starting_structure": "a measured one from the Crystallography Open Database"}, "notes_on_the_results": {"notes": ["Band gap in HLE17, by VASP, on the structure that r²SCAN+rVV10 gave: 0.45 eV, indirect, from a point near k = (0.57, 0, −0.46) to a point near k = (0, 0.5, 0). The least direct gap is 0.52 eV, at a point near k = (0, 0.5, 0). Here k is in the reciprocal axes of the conventional cell.", "Band gap in r²SCAN+rVV10 itself, by our DFT code in the ground state: 0.58 eV, indirect, from a point near k = (0.67, 0, −0.44) to a point near k = (0, 0.5, 0)."]}, "run_times": {"this_calculation": ["VASP, HLE17 ground state and band-edge search (10 atoms, 48 k-points): 9.7 min on 16 vCPUs (Intel Xeon)."]}}